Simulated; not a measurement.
{"property": "capture of carriers at a defect's level", "host": "monoclinic HfO₂", "formula": "HfO2", "space_group": "P2_1/c", "defect": "Ba on a site of Hf next to Ca on a site of Hf", "symbol": "Ba_Hf–Ca_Hf", "level": "(+1/0)", "series": ["Capture at the levels of Ba_Hf–Ca_Hf in monoclinic HfO₂", "Capture at the (+1/0) level of Ba_Hf in monoclinic HfO₂, alone and with a neighbouring defect", "Capture at the (+1/0) level of Ca_Hf in monoclinic HfO₂, alone and with a neighbouring defect"], "method": "Every value is calculated by DFT, and not measured, in our plane-wave PAW DFT code. Each is under its method's name: the screened hybrid HSE06; DD-r²SCAN, which is r²SCAN with a share of 1/ε∞ = 0.22 of unscreened exact exchange; the middle-range hybrid HISS; or plain r²SCAN, whose gap is too narrow. The cell has 144 sites, on r²SCAN's lattice, with one mean-value k-point and smooth cutoffs centred on 510 eV (HSE06 and HISS) and 540 eV (DD-r²SCAN and r²SCAN). Each charge's start came from a search of many sites, shapes and spins in r²SCAN and HSE06, on an earlier build. HSE06 relaxed those starts. To find two states that a downhill path joins, one charge's structure is then given the other charge and relaxed. Each method relaxed both states at those spins, and followed each along the line through the minima, with closed shells kept unpolarised. Lower electronic states were searched for at both minima's structures, and not at the other points. The points take a looser SCF tolerance than the default, which moved a test's energy by under 0.2 meV. Where the carrier leaves its orbital on the defect, the difference of the two curves is extended as a straight line. Levels have Kumagai and Oba's correction (Phys. Rev. B 89, 195205), and count from that method's own band edges. The ions beyond the cell are added, as a second vibration that a point charge displaces, to the relaxation energies, Huang–Rhys factors, light, barriers and cross-sections. Cross-sections follow Alkauskas, Yan and Van de Walle (Phys. Rev. B 90, 075202), on each method's anharmonic curves. All take HSE06's electron–phonon coupling with the bands within 26 meV of the edge, uncorrected for the cell's charge, and a point charge's Sommerfeld factor at HSE06's harmonic mean mass. That analysis is by our own code. There is no spin–orbit coupling, dispersion term, vibrational entropy or narrowing of the gap by vibrations.", "lab_check": {"result": "This kind missed most of the marks that were set before it was compared with measurements. Only its levels passed. The figures are HSE06's, mostly for Si, Ge and GaN, and no gate oxide or silicon nitride was checked.", "levels": "Passed in HSE06 and DD-r²SCAN, and missed in the other two. 55 of 57 were found, and missed by 0.13 eV on average (10% of the gap), and by up to 0.67. DD-r²SCAN's missed by 0.13, HISS's by 0.18 and r²SCAN's by 0.28. Differences within a host missed by 0.14 eV, which is 90% of their mean size, though those over 0.2 eV had the right sign in 93% of pairs. The only three in oxides (Ga₂O₃ and ZnO) were all about 0.4 eV too shallow (34 to 71% of their depth). HSE06's gaps of GaN and AlN are 8% too narrow, and the other hybrids' 5 to 16% too wide. Oxides' gaps may be further off.", "relaxation_energies": "Missed. 20 were too large by 0.17 eV on average (53% of the measured mean), as an offset and not a factor, and the other hybrids' were larger still. In GaN about 0.07 eV of that comes from how the measured ones are defined. Changes within a host were good to 28%, and those over 0.1 eV had the right sign in 96% of pairs. Ten phonon energies were 37% too low, largely as they leave out the ions beyond the cell.", "light": "Missed. All 16 energies were too low, by 0.45 eV on average (17%; DD-r²SCAN's missed by 12% and HISS's by 11%) and by up to 1.3 in ZnO, though changes over 0.2 eV within a host all had the right sign. Ten widths in GaN were within 11% on average, but their order was unreliable.", "cross_sections": "Missed badly. 30 of 44 got a value. The 16 that release under three times their relaxation energy were off by a median factor of 10, and by up to 10⁵. The other 14 were off by a median factor of about 6,000, and by up to 10¹⁰ or more, nearly all too low, as were all 7 at attractive centres.", "barriers": "Missed. The cross-sections' own had a value for only 11, which missed by 0.02 eV on average, or as much as their size. Of the 16 classical barriers on the curves, 8 were under 0.1 eV, and the rest were 0.12 to 2.3 eV. So a high barrier or a small cross-section here doesn't show that the real capture is slow."}, "known_error": "A random sample, of 69 levels of 25 defects, was repeated in HSE06 in a cell about twice as large, at one k-point. In gaps over 2 eV the levels moved by 0.3% of the gap on average, the relaxation energies by 1.5% of their mean and the barriers by 5% of theirs. In narrower gaps those were 1.3%, 7% and 27%, the last mostly in a few cases. Cross-sections typically moved under twofold, but at worst by over 10⁵ (in Ge). By the later, fuller set of those repeats, about one in nine distances between the minima, and one in seven Huang–Rhys factors, moved by 10% or more. Searching 26 crossings in all coordinates changed their barriers by about 20% of their mean, and lowered 5 by over 0.1 eV. In a small cell, VASP's HSE06 repeated 172 sums of the two relaxation energies to 0.3% of their mean in the wider gaps, and to 0.5% in the narrower. In one more it ended in another electronic state, and was 55% higher. A barrier that rests on an extended curve is rough. Searching 61 defects again, with three times the random moves, found a lower state at 7 of their 183 stable charges (4%).", "definitions": "Q is the mass-weighted distance along the straight line from the higher charge's minimum (x = 0) to the lower's (x = 1). A charge's relaxation energy is its energy at the other's structure above its own minimum. Its phonon energy is from the cell's curvature along Q about that minimum, and its Huang–Rhys factor counts the phonons in its relaxation. A barrier on the curves is the least classical energy at which the two states meet, with the carrier at its band's edge. Tunnelling or a crossing off the line can make a real activation energy far lower, and a repulsive centre's field adds to it. Marcus's is (released − λ)²/4λ, for the mean relaxation energy λ, where the two are within twofold. A capture is inverted if it releases more than the final charge's relaxation energy. Light's energies are vertical ones, between the level and that band's edge. They're given where they lie in the gap and both charges keep the carrier on the defect, and don't show that it glows. A width is at half height, for a Gaussian. It takes one vibration along the line for all those in the cell, and so is narrower than they would give wherever soft and stiff ones both take part. A cross-section is for direct capture by many phonons alone, into one final structure, and is the coefficient over √(3kT/m), with the density-of-states mass. It leaves out capture through excited or hydrogen-like states, other vibrations, Auger capture and light, so a real one can be far larger. The carrier is taken to be in its band, though many oxides trap holes by themselves. A host's atom between the sites, with an empty site beside it, has sometimes just swung aside by about 1 Å, with its bonds whole. A small v is a vacancy.", "notes_with_values_in_HSE06_unless_they_name_another_method": ["In this host HSE06 traps a hole with no defect, about 0.11 eV from its band's edge. So a defect binds one only by as much as its level is deeper than that.", "Some of these results are doubtful; see the notes after them."], "band_gap_eV": {"HSE06": 5.72, "DD-r²SCAN": 6.58, "HISS": 6.58, "r²SCAN": 4.59}, "level_above_valence_band_eV": {"HSE06": 0.86, "DD-r²SCAN": 1.27, "HISS": 1.32, "r²SCAN": 0.22}, "distance_between_the_minima_u½Å": {"HSE06": 3.47, "DD-r²SCAN": 3.5, "HISS": 3.56, "r²SCAN": 3.1}, "longest_move_of_an_atom_Å": {"HSE06": 0.18, "DD-r²SCAN": 0.19, "HISS": 0.2, "r²SCAN": 0.3}, "part_of_each_relaxation_energy_from_ions_beyond_the_cell_eV": 0.28, "states": [{"charge": 1, "net_spin_μB": 1, "structure_in_HSE06": "One O lies between the sites, with 1 O at 1.31 Å, 2 Hf at 2.48 to 2.67 Å, 1 Ca at 2.49 Å and 1 Ba at 2.66 Å. One Ba lies 0.47 Å from a 7-fold site of Hf, with 9 O at 2.32 to 3.31 Å. A 3-fold site of O is empty, 2.98 Å from the O, 1.16 Å from the O and 2.13 Å from the Ba. A 3-fold site of O is empty, 1.71 Å from the O, 3.43 Å from the O and 1.59 Å from the Ba. The two empty sites are 2.57 Å apart.", "relaxation_is_a_rough_one_from_an_extended_curve_in": "HSE06, DD-r²SCAN, HISS and r²SCAN", "relaxation_energy_eV": {"HSE06": 1.15, "DD-r²SCAN": 1.28, "HISS": 1.48, "r²SCAN": 0.78}, "phonon_energy_meV": {"HSE06": 28, "DD-r²SCAN": 28, "HISS": 29, "r²SCAN": 22}, "Huang_Rhys_factor": {"HSE06": 35.0, "DD-r²SCAN": 39.0, "HISS": 44.0, "r²SCAN": 26.0}}, {"charge": 0, "net_spin_μB": 0, "structure_in_HSE06": "One O lies between the sites, with 1 O at 1.45 Å, 2 Hf at 2.38 to 2.50 Å, 1 Ca at 2.43 Å and 1 Ba at 2.59 Å. One O lies between the sites, with 1 O at 1.45 Å, 2 Hf at 2.12 to 2.58 Å and 1 Ca at 2.43 Å. One Ba lies 0.44 Å from a 7-fold site of Hf, with 9 O at 2.34 to 3.35 Å. One Ca lies on a 7-fold site of Hf, with 7 O at 2.14 to 2.43 Å. A 3-fold site of O is empty, 1.57 Å from the O, 3.53 Å from the O and 1.62 Å from the Ba. The two empty sites are 2.57 Å apart.", "relaxation_energy_eV": {"HSE06": 1.38, "DD-r²SCAN": 1.43, "HISS": 1.53, "r²SCAN": 1.15}, "phonon_energy_meV": {"HSE06": 28, "DD-r²SCAN": 28, "HISS": 29, "r²SCAN": 28}, "Huang_Rhys_factor": {"HSE06": 43.0, "DD-r²SCAN": 44.0, "HISS": 46.0, "r²SCAN": 34.0}}], "electron_capture": {"reaction": "Ba_Hf–Ca_Hf(+1) + e⁻ → Ba_Hf–Ca_Hf(0)", "centre": "attractive", "energy_released_eV": {"HSE06": 4.86, "DD-r²SCAN": 5.31, "HISS": 5.26, "r²SCAN": 4.37}, "barrier_on_the_curves_eV": {"HSE06": "over 2.5", "DD-r²SCAN": "over 2.5", "HISS": "over 2.5"}, "Marcus's_barrier_eV": {"HSE06": "over 2.5", "DD-r²SCAN": "over 2.5", "HISS": 2.34, "r²SCAN": "over 2.5"}, "emitted_light_eV": {"HSE06": 3.48, "DD-r²SCAN": 3.89, "HISS": 3.73, "r²SCAN": 3.22}, "its_width_at_0_K_eV": {"HSE06": 0.55, "DD-r²SCAN": 0.56, "HISS": 0.57, "r²SCAN": 0.53}, "doubts_on_the_cross_section": "In HSE06 the capture releases over three times its relaxation energy, where one vibration gives far too little, and other routes usually take over. An attractive centre often captures much faster through its hydrogen-like states.", "direct_multiphonon_cross_section_at_300_K_cm²": {"HSE06": "under 1e-24", "DD-r²SCAN": "under 1e-24", "HISS": "under 1e-24"}, "in_HSE06": {"coupling_eV_per_u½Å": 0.0045, "coupling_taken_at": "Ba_Hf–Ca_Hf(+1)", "Sommerfeld_factor_at_300_K": 10.0}}, "hole_capture": {"reaction": "Ba_Hf–Ca_Hf(0) + h⁺ → Ba_Hf–Ca_Hf(+1)", "centre": "neutral", "energy_released_eV": {"HSE06": 0.86, "DD-r²SCAN": 1.27, "HISS": 1.32, "r²SCAN": 0.22}, "barrier_rests_on_an_extended_curve_in": "HSE06, DD-r²SCAN, HISS and r²SCAN", "barrier_on_the_curves_eV": {"HSE06": 0.02, "DD-r²SCAN": 0.0, "HISS": 0.0}, "Marcus's_barrier_eV": {"HSE06": 0.03, "DD-r²SCAN": 0.0, "HISS": 0.01, "r²SCAN": 0.14}, "absorbed_light_that_frees_the_carrier_eV": {"HSE06": 2.24, "DD-r²SCAN": 2.69, "HISS": 2.85, "r²SCAN": 1.37}, "doubts_on_the_cross_section": "A value over 1.4e-14 cm² passes what s-wave scattering allows at 300 K, so it only shows that the capture is very fast.", "direct_multiphonon_cross_section_at_300_K_cm²": {"HSE06": 1.7e-14, "DD-r²SCAN": 3.7e-14, "HISS": 2.8e-14}, "its_range_among_the_hybrids_in_decades": 0.3, "in_HSE06": {"coupling_eV_per_u½Å": 0.029, "coupling_taken_at": "Ba_Hf–Ca_Hf(+1)", "Sommerfeld_factor_at_300_K": 1.0, "coefficient_at_300_K_cm³_per_s": 1.1e-07, "cross_section_cm²": {"150 K": 2.4e-14, "450 K": 1.4e-14}, "its_activation_energy_near_300_K_eV": -0.01}}, "agreement_between_methods": {"the_level_lies": {"in the gap's lower half": "HSE06, DD-r²SCAN, HISS and r²SCAN"}, "the_lower_barrier_on_the_curves_is": {"the hole's": "HSE06, DD-r²SCAN, HISS and r²SCAN"}, "the_electron's_capture_is": {"inverted": "HSE06, DD-r²SCAN, HISS and r²SCAN"}, "the_hole's_capture_is": {"not inverted": "HSE06, DD-r²SCAN, HISS and r²SCAN"}, "range_of_λ_among_the_hybrids_as_percent_of_its_mean": 17}, "atoms_in_HSE06": {"orbital_that_takes_the_carrier": "By Löwdin's projections at x = 0.5 and one k-point, which can make like atoms differ, it has 47% on O2 (mostly p) and 30% on O3 (mostly p), and 3% on the half of the atoms that is furthest from the defect.", "bonds_and_near_distances_that_change_most_Å_from_+1_to_0": ["Hf2–O2 2.673 → 2.378", "O2–O3 1.311 → 1.448", "Hf4–O1 2.708 → 2.580", "Hf5–O3 2.437 → 2.315", "Hf3–O3 2.176 → 2.092", "O3–Ca1 2.295 → 2.216"], "columns": "atom | place at x = 0, in Å from the defect's middle | move to x = 1, in Å | moments at x = 0 and 1, in μB | Bader charges likewise", "nearest_atoms": ["O1 | -0.70 1.00 1.54 | -0.04 0.00 0.10 | 0.01 0.00 | -0.71 -0.71", "O2 | 0.13 -1.80 -0.02 | 0.09 0.02 -0.16 | 0.50 0.00 | -0.38 -0.74", "Ba1 | -0.84 0.19 -1.50 | -0.03 0.00 0.03 | 0.02 0.00 | 1.57 1.56", "Ca1 | 1.41 0.17 0.81 | -0.05 -0.05 0.00 | 0.01 0.00 | 1.57 1.57", "O3 | -0.09 -1.51 1.24 | 0.10 -0.07 0.00 | 0.36 0.00 | -0.49 -0.78", "O4 | -0.75 1.72 2.80 | -0.04 0.08 0.06 | 0.00 0.00 | -0.77 -0.77", "O5 | 2.04 1.62 2.21 | -0.02 -0.01 0.00 | 0.00 0.00 | -1.39 -1.39", "Hf1 | -1.81 2.75 1.12 | -0.01 0.01 0.01 | 0.00 0.00 | 2.73 2.72", "O6 | 2.35 -1.10 2.39 | 0.05 0.00 0.00 | 0.00 0.00 | -1.41 -1.41", "O7 | 2.35 1.65 -0.59 | 0.00 -0.01 0.00 | 0.00 0.00 | -1.42 -1.42", "O8 | 2.76 -1.16 -0.48 | 0.07 -0.01 0.04 | 0.00 0.00 | -1.43 -1.42", "Hf2 | 1.85 -2.32 -2.01 | -0.07 0.01 0.11 | 0.00 0.00 | 2.73 2.75", "O9 | -0.04 2.26 -2.18 | 0.01 -0.01 -0.01 | 0.01 0.00 | -1.35 -1.36", "O10 | 0.79 -1.25 -3.48 | -0.02 -0.01 0.03 | 0.00 0.00 | -1.40 -1.40", "Hf3 | -1.88 -2.74 1.09 | 0.13 0.05 -0.03 | 0.01 0.00 | 2.74 2.75", "Hf4 | -2.16 0.33 3.72 | 0.01 0.00 -0.02 | 0.00 0.00 | 2.78 2.78", "Hf5 | 0.85 -2.21 3.38 | -0.01 0.01 -0.07 | 0.01 0.00 | 2.76 2.77"]}, "curves_in_HSE06": {"columns": "x | Q in u½Å | the cell's energy in eV above its own minimum, of Ba_Hf–Ca_Hf(+1) | of Ba_Hf–Ca_Hf(0). Brackets mark a point that the curve leaves out, as one charge's electrons are changing their state there or before it, and a dash one that wasn't obtained.", "points": ["-1.45 | -5.03 | 2.606 | 6.663", "-1.08 | -3.74 | 1.409 | 4.784", "-0.72 | -2.50 | 0.611 | 3.261", "-0.37 | -1.27 | 0.154 | 2.050", "0.00 | 0.00 | 0.000 | 1.092", "0.25 | 0.87 | 0.066 | 0.614", "0.50 | 1.73 | 0.252 | 0.273", "0.75 | 2.60 | 0.519 | 0.068", "1.00 | 3.47 | (0.760) | 0.000", "1.36 | 4.71 | (0.988) | 0.142", "1.73 | 6.01 | – | 0.607", "2.11 | 7.31 | – | 1.411", "2.49 | 8.63 | – | 2.612"]}, "host_crystal": {"primitive_cell_Å": ["5.1136 0.0000 -0.0068", "0.0000 5.1816 0.0000", "-0.8647 0.0000 5.2237"], "supercell_matrix": [[-1, 2, -1], [1, 2, 1], [2, -1, -1]], "nearest_image_Å": 12.4, "means_over_directions_in_r²SCAN": {"optical_permittivity": 4.55, "static_permittivity": 17.6, "mean_longitudinal_optical_phonon_meV": 83}, "masses_of_one_band_and_valley_in_HSE06": {"electron": {"density_of_states": 1.6, "harmonic_mean": 1.3}, "hole": {"density_of_states": 3.1, "harmonic_mean": 2.7}}}, "notes_on_the_results": {"notes_with_values_in_HSE06_unless_they_name_another_method": ["In r²SCAN an atom ended over 0.25 Å from its start, so the values are for another structure than HSE06's."]}, "run_times": ["HSE06 relaxation and search for lower electronic states in our DFT code, 3 runs (144 atoms): 31 to 40 s each on one H100.", "HSE06 in our DFT code: both charges' relaxations, the points of both curves, and the searches for lower electronic states (144 atoms): 230 s on one H100.", "HSE06 relaxation of the perfect supercell, and band edges in the primitive cell, in our DFT code (144 atoms): 19 s on one H200.", "HSE06 electron–phonon couplings with the band edges in our DFT code (144 atoms): 176 s on one H100.", "DD-r²SCAN in our DFT code: both charges' relaxations, the points of both curves, and the searches for lower electronic states (144 atoms): 358 s on one H100.", "DD-r²SCAN relaxation of the perfect supercell, and band edges in the primitive cell, in our DFT code (144 atoms): 17 s on one H200.", "HISS in our DFT code: both charges' relaxations, the points of both curves, and the searches for lower electronic states (144 atoms): 388 s on one H100.", "HISS relaxation of the perfect supercell, and band edges in the primitive cell, in our DFT code (144 atoms): 49 s on one H200.", "r²SCAN in our DFT code: both charges' relaxations, the points of both curves, and the searches for lower electronic states (144 atoms): 1,783 s on 32 vCPUs (AMD EPYC 9755).", "r²SCAN relaxation of the perfect supercell, and band edges in the primitive cell, in our DFT code (144 atoms): 20 s on 32 vCPUs (AMD EPYC)."]}